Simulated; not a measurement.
{"formula": "KTcO4", "space_group": "I4_1/a", "property": "point defect", "of": {"defect": "K vacancy"}, "method": {"name": "r²SCAN supercell at one k-point, searched from several starting structures in PBEsol, corrected for its size, and set against HSE06's band edges", "program": "VASP 6.6.1, with our DFT code for the band edges and the permittivity, and pydefect 0.10.1 for the correction"}, "notes": ["Charges from +1 to −1 were calculated, in a supercell of 60 atoms whose images lie 10.9 Å apart. There, at one mean-value k-point, away from Γ, VASP relaxed six defect structures with PBEsol, and then, with r²SCAN, the best at each charge that the defect held. A relaxation stops, often at its first step in the second functional, once it is predicted to gain under 4 meV more in the first or 8 meV in the second, and that gain is counted. One that runs out of steps may have up to 50 meV left. The size correction (after Kumagai and Oba) uses a static permittivity of 4.8 to 5.6 by axis.", "The remaining notes are on the crystal's structure and ground state.", "The gap in r²SCAN is typically 20 to 30% too narrow, by our tests."], "caution": "Some of these results are doubtful; see the notes after them.", "values": {"stable_charges": null, "transition_levels": null, "formation_energy_with_fermi_level_at_valence_band_top_eV": null, "formation_energy_with_fermi_level_in_mid_gap_eV": null}, "structure": {"origin_choice": 2, "cell": {"a": 5.657, "c": 12.62}, "sites": [["K", "4a", 0, 0.25, 0.125], ["Tc", "4b", 0, 0.25, 0.625], ["O", "16f", 0.1198, 0.0314, 0.7024]], "relaxed_in": "r²SCAN", "starting_structure": "a calculated one from the Materials Project"}, "ground_state": {"method": "r²SCAN", "program": "our DFT code", "energy_above_hull_meV_per_atom": 0, "magnetic_order": "none"}, "notes_on_the_results": {"notes": ["The band edges are HSE06's, by our DFT code, 4.8 eV apart. Aligned by the mean electrostatic potential, HSE06's valence-band top lies 0.70 eV below r²SCAN's, and its conduction-band bottom 0.35 eV above r²SCAN's, whose gap is 3.72 eV with the supercell's settings. Unless it is said below, a deep level stays put while those edges move, so its depth changes by that edge's shift.", "The defect's levels aren't settled, since at a charge of +1 the whole cell rearranged. Started from the same rearrangement, the perfect supercell gains nothing that matters in PBEsol, so the rearrangement is the defect's own, and reaches too far for this cell.", "The study goes on without counting those runs of the defect, so none of the numbers below is settled. That leaves no calculated state at a charge of +1, though one there may be stable. It may lie far lower, so any formation energy below may be far too high, and any charge beyond those that were calculated is a guess. As the Fermi level rises through the gap, the defect's charge goes from 0 to −1. (0/−1) lies 1.46 eV above the valence-band top and 3.31 eV below the conduction-band bottom: its hole traps itself on a pair of O that were 3.08 Å apart. That comes from the closed shell's own orbital, counted from the band edge, which avoids the self-interaction that spreads such a carrier. This level moves with that edge, so HSE06's shift is no part of its depth.", "At a charge of −1, its 8 nearest O (at first 2.78 to 2.85 Å away) move about 0.1 Å outwards. At a charge of 0 the defect has the trapped hole. It is shared by two O, which close from 3.08 to 2.27 Å and hold 37% of its orbital each.", "Formation energy, not settled: 1.44 eV with the Fermi level in mid-gap (2.36 eV at the valence-band top and −0.95 eV at the conduction-band bottom), under the conditions of growth that favour the defect most, with a chemical potential, counted from the element at 0 K, of −3.90 eV for K, in equilibrium with O₂ gas at 1000 K and 1 bar and solid TcO₂ from the Materials Project. Under the conditions that favour it least, it costs 1.86 eV more. Where the energy is below zero, the defect would form until it had moved the Fermi level.", "At a charge of 0 the defect can capture an electron from the conduction-band bottom, which frees 3.31 eV. Its luminescence isn't settled, since its levels aren't, so these numbers are only for information. The atoms then move, by 5.3 amu^½ Å in mass-weighted distance, and give 1.34 eV to phonons, so the emission peaks at 1.97 eV. Of that relaxation, 0.34 eV is the correction for the cell's size, mostly for the ions' polarisation beyond it. The motion and its forces are only those within the cell. By the forces that set off that motion, the phonons' mean energy is 65 meV, and so the Huang–Rhys factor is 21. That makes the band 0.69 eV wide at half its height in the cold, and 0.75 eV at 300 K. The two states' parabolas cross 0.72 eV up, which is the classical barrier to capture without light. Any error in HSE06's gap passes into these energies.", "At a charge of +1 at least one starting structure didn't settle, or rearranged the whole cell, and is left out.", "These further numbers aren't settled. A state at a charge of +1 isn't counted, since the whole cell rearranged. If it is counted, then by r²SCAN's own states, at +1, 0 and −1, without the trapped one, (+1/−1) lies 1.07 eV above the valence-band top.", "The remaining notes are on the crystal's structure and ground state.", "Learned potentials relaxed some other structures of this formula and put them higher, and DFT didn't calculate them, so one may still be lower."], "on_the_method": {"known_error": "This sort of defect wasn't checked systematically, but donors' levels deeper than 0.1 eV were 0.4 eV from measured ones on average, and anion vacancies' 0.6 eV; formation energies were 0.5 eV off for Schottky and Frenkel pairs, nearly all in halides, and a like calculation of neutral oxygen vacancies was 0.8 eV off."}}, "run_times": {"this_property": ["Our DFT code, r²SCAN single point (12 atoms, 4×4×4 k-mesh): 7 s on 4 vCPUs (AMD EPYC).", "Our DFT code, HSE06 single point (12 atoms, 32 k-points): 39 s on 16 vCPUs (AMD EPYC).", "Our DFT code, r²SCAN single point with band energies (12 atoms, 5×5×5 k-mesh, bands at 4 k-points): 7 s on 4 vCPUs (AMD EPYC).", "Our DFT code, r²SCAN DFPT Γ-point phonons, permittivity and Born charges with their ground state (12 atoms, 4×4×4 k-mesh, further k-points of its own for the field's response): 20 s on 16 vCPUs (AMD EPYC).", "pydefect, finite-size charge corrections, 13 runs: 2 to 3 s each on 4 vCPUs (AMD EPYC), summing to 31 s.", "Its runs, timed or not, include those on the perfect crystal, and any on an element, but not those behind its hull of competing phases."]}}